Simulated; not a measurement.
{"formula": "Nb2PtAu", "space_group": "I4/mmm", "property": "Mössbauer parameters", "of": {"nucleus": "197Au"}, "method": {"name": "r²SCAN", "program": "dft", "known_error": "Those of linear gold(I) were 11 to 38% too small, and those of square-planar gold(III) up to 1.9 mm/s off, most of all where the measured one is near zero."}, "notes": ["Spin–orbit coupling is left out, which can move the gradients at and beside Pt and Au. In our tests it moved some heavy elements' by next to nothing, and Bi's in Bi₂Se₃ by over half.", "The line was fitted to shifts from −1.47 to +2.45 mm/s, so one outside that range may be further off."], "values": {"sites": {"Au": {"isomer_shift_mm_per_s": null, "quadrupole_splitting_mm_per_s": -1.4, "Vzz_1e21_V_per_m2": -13.2, "asymmetry": 0, "Vzz_axis": "along c"}}}, "structure": {"cell": {"a": 3.999, "c": 8.361}, "sites": [["Nb", "4d", 0, 0.5, 0.25], ["Pt", "2a", 0, 0, 0], ["Au", "2b", 0, 0, 0.5]], "relaxed_in": "r²SCAN", "starting_structure": "a calculated one from the Alexandria database"}, "ground_state": {"method": "r²SCAN", "program": "dft", "energy_above_hull_meV_per_atom": 56, "magnetic_order": "none"}, "notes_on_the_results": {"notes": ["The parameters are for atoms at rest. Velocities are for the γ ray of 77.3 keV. The splitting has the sign of eQVzz, for the ground level's tabulated quadrupole moment Q of +547 mb (Stone, IAEA, INDC(NDS)-0833, 2021).", "At Au the isomer shift comes out as +3.74 mm/s.", "By Löwdin's projections in the DFT code, Au's d orbitals hold 9.48 electrons, and dxy + dx²−y² − (dxz + dyz)/2 − dz² is +0.04, with z along the axis of Vzz. These counts move charge from anions to cations, so they compare only between sites with like neighbours, and to about 0.03 electron. A positive imbalance makes Vzz more positive, but uneven p orbitals, which aren't counted, often outweigh it.", "The isomer shift is against a source in Pt, from the density at the nucleus by a straight line that is fitted to the measured shifts of 12 sites. It misses those by nearly a fifth of their range, so the shift isn't given as a value."]}, "run_times": {"this_property": ["r²SCAN single point with electric field gradients (4 atoms, 16,000 k-points): 60 s on 4 vCPUs (Intel Xeon).", "r²SCAN single point with electric field gradients on a coarser k-mesh as a check (4 atoms, 6,615 k-points): 36 s on 4 vCPUs (Intel Xeon).", "r²SCAN single point (4 atoms, 3,200 k-points): 47 s on 4 vCPUs (Intel Xeon).", "Together these used 9.5 vCPU-minutes."]}}